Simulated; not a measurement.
{"formula": "BeO", "space_group": "P6_3mc", "property": "point defect", "of": {"defect": "interstitial Li"}, "method": {"name": "r²SCAN supercell at one k-point, searched from several starting structures in PBEsol, corrected for its size, and set against HSE06's band edges, with the energies of the states that are stable or nearly so from a larger supercell of 224 atoms", "program": "VASP 6.6.1, with our DFT code for the band edges and the permittivity, and pydefect 0.10.1 for the correction", "known_error": "This sort of defect wasn't checked systematically, but donors' levels deeper than 0.1 eV were 0.4 eV from measured ones on average, and anion vacancies' 0.6 eV; formation energies were 0.5 eV off for Schottky and Frenkel pairs, nearly all in halides, and a like calculation of neutral oxygen vacancies was 0.8 eV off; those tests had no larger supercell."}, "notes": ["Charges from +1 to −1 were calculated, in a supercell of 104 atoms whose images lie 9.7 Å apart. There, at one mean-value k-point, away from Γ, VASP relaxed five defect structures with PBEsol, and then, with r²SCAN, the best at each charge that the defect held. A relaxation stops, often at its first step in the second functional, once it is predicted to gain under 4 meV more in the first or 8 meV in the second, and that gain is counted. One that runs out of steps may have up to 50 meV left. The size correction (after Kumagai and Oba) uses a static permittivity of 6.7 to 7.5 by axis.", "The remaining notes are on the crystal's structure and ground state.", "The gap in r²SCAN is typically 20 to 30% too narrow, by our tests."], "caution": "Some of these results are doubtful; see the notes after them.", "structure": {"cell": {"a": 2.691, "c": 4.37}, "sites": [["Be", "2b", "1/3", "2/3", 0], ["O", "2b", "1/3", "2/3", 0.3777]], "relaxed_in": "r²SCAN", "starting_structure": "a measured one from the Crystallography Open Database"}, "values": {"host_band_gap_eV": 9.57, "stable_charges": [1, 0], "further_charges_may_be_stable": true, "transition_levels": [{"charges": "+1/0", "above_valence_band_eV": null, "below_conduction_band_eV": null}], "formation_energy_with_fermi_level_at_valence_band_top_eV": {"+1": -2.63, "0": null}, "formation_energy_with_fermi_level_in_mid_gap_eV": 2.16, "growth_for_these_energies": {"favours_the_defect": "most", "chemical_potentials_from_elements_at_0_K_eV": {"Li": -0.02}, "in_equilibrium_with": ["elemental Be", "solid Li₂BeO₂ from our own calculations"]}, "unpaired_electrons": {"+1": 0, "0": 1}}, "ground_state": {"method": "r²SCAN", "program": "our DFT code", "energy_above_hull_meV_per_atom": 0, "magnetic_order": "none"}, "notes_on_the_results": {"notes": ["Aligned by the mean electrostatic potential, HSE06's valence-band top lies 0.88 eV below r²SCAN's, and its conduction-band bottom 0.12 eV above r²SCAN's, whose gap is 8.58 eV with the supercell's settings. Unless it is said below, a deep level stays put while those edges move, so its depth changes by that edge's shift.", "With r²SCAN, VASP also relaxed the states that are stable or nearly so in a larger supercell, of 224 atoms whose images lie 12.5 Å apart, and corrected them likewise. That changed their energies by −0.02 eV at +1 and −0.02 eV at 0 with the electron trapped. The results include those changes, while the structures, the relaxation that follows a capture and any other state's energy are the first cell's. Counting from the valence-band top, the first cell alone gave (+1/0) at 7.89 eV. Not all of that is settled.", "It isn't known whether the defect can turn negative.", "At a charge of +1, it has 6 O at 1.78 to 2.01 Å and 3 Be at 1.91 Å. At a charge of 0 the defect has the localised electron. 34% of its orbital is on one Be, with 25% in all on three O and 18% in all on two more Be nearby. The first Be's 4 bonds to O, of 1.54 to 1.73 Å, change by between −0.04 and +0.78 Å. The Be moves 0.68 Å relative to those neighbours.", "From its element at 0 K, whatever else that would form, it costs 0.02 eV less.", "The following capture's numbers are only for information, and aren't settled, since the energy of one of its two charges isn't. At a charge of 0 the defect can capture a hole from the valence-band top, which frees 7.89 eV. The atoms then move, by 2.5 amu^½ Å in mass-weighted distance, and give 3.23 eV to phonons, so the emission peaks at 4.65 eV. Of that relaxation, 0.40 eV is the correction for the cell's size, mostly for the ions' polarisation beyond it. The motion and its forces are only those within the cell. By the forces that set off that motion, the phonons' mean energy is 93 meV, and so the Huang–Rhys factor is 35. That makes the band 1.29 eV wide at half its height in the cold, and 1.33 eV at 300 K. The two states' parabolas cross 1.7 eV up, which is the classical barrier to capture without light. Any error in HSE06's gap passes into these energies.", "At a charge of 0 the electron is loosely trapped. In our tests such ones came out up to 1.1 eV deeper than in HSE06, so that charge's energy and levels aren't settled.", "These numbers aren't settled, and are only for information. With the Fermi level at the valence-band top, the formation energy came out at 5.26 eV at a charge of 0. A localised carrier's energy is from an orbital of the distorted cell without it, and moves with its band edge from r²SCAN to HSE06. Counted from the valence-band top, the runs put the level (+1/0) at 7.89 eV.", "O₂ is taken as no richer than at 1000 K and 1 bar, and all else is at 0 K. With the Fermi level less than 2.63 eV above the valence-band top its energy is below zero, so it would form until it had pushed the Fermi level back.", "Only the nearest neighbours are listed, so longer bonds may be left out. HSE06 often makes so wide a gap too narrow, by a few tenths of an eV or, in the widest, by over 2 eV, so levels may lie further from one edge or both than is given, and one just inside the true gap may be missed. The edges' error also passes into the formation energies of charged states, and of those with a shallow or localised carrier."]}, "run_times": {"this_property": ["Our DFT code, r²SCAN single point (4 atoms, 486 k-points): 7 s on 4 vCPUs (Intel Xeon Platinum 8259CL).", "Our DFT code, HSE06 single point (4 atoms, 245 k-points): 2 s on 16 vCPUs (AMD EPYC).", "Our DFT code, r²SCAN single point with band energies (4 atoms, 847 k-points, bands at 4 k-points): 4 s on 4 vCPUs (AMD EPYC).", "Our DFT code, r²SCAN DFPT Γ-point phonons, permittivity and Born charges with their ground state (4 atoms, 486 k-points, 486-point k-mesh for the density and further k-points of its own for the field's response): 9 s on 4 vCPUs (AMD EPYC).", "pydefect, finite-size charge corrections, 12 runs: 2 to 5 s each on 4 vCPUs, summing to 30 s.", "Its runs, timed or not, include those on the perfect crystal, and any on an element, but not those behind its hull of competing phases."]}}